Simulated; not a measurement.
{"material": "amorphous Zr₀.₆Al₀.₄O₁.₈ on InSb", "family": "amorphous insulators on silicon, germanium and other cubic channels", "design": {"channel": "InSb", "host": "Zr", "guest": "Al", "share": 0.4, "nitrogen": 0}, "what": "one periodic stack of amorphous Zr₀.₆Al₀.₄O₁.₈ and InSb(001), with two interfaces", "formula": "Al26In48Zr39O129Sb40", "method": "A stack is periodic, with two abrupt interfaces on InSb(001), and has no native oxide, interlayer, hydrogen or fixed charge. Both of the channel's faces end in In. The insulator has just enough extra anions to take the electrons of the faces' cut bonds. The insulator was melted and quenched between the faces by the learned potential PET-MAD, with every mass set to 25 u, under restraints that keep the channel whole, its back bonds free of anions, the anions apart and the film unpolarised. Then r²SCAN relaxed it for up to about eight steps at one k-point, with the channel's inner planes held, and lined up the two sides by the potentials at their atoms. The insulator's edges are medians over 6 cells of the glass alone, which PET-MAD quenched and r²SCAN relaxed. They are from PBE0 with 1/ε∞ of exact exchange, in one snapshot of PET-MAD's zero-point and 300 K vibrations. The channel's edges are HSE06's at r²SCAN's lattice, with the valence edge raised as spin–orbit coupling raises r²SCAN's. The code is our DFT code, but for the channel's lattice and spin–orbit shift and the glass's ε∞, which are VASP's.", "check_against_measurements": {"summary": "This method failed its check, against internal photoemission from one group on 12 channels and photoemission from seven groups on silicon. Between channels, a change in the insulator's conduction edge over the channel's valence edge was 0.68 eV off (root mean square), where 0.5 was allowed and predicting no change gives 0.70. A change of insulator was 0.69 eV off for electrons, against 0.64, and 0.87 for holes, against 0.92. Without silica, both were about twice as far off as predicting no change. Against internal photoemission, the conduction edges of insulators other than silica lay 0.5 eV too low on silicon, on average, and 0.5 eV too high on germanium. Barriers for holes were 0.7 eV too high on average, and Al₂O₃'s and HfO₂'s on silicon 0.9 to 2.3 eV too high. Nine of the alloy channels weren't compared, SiGe among them. The channel's gap, which the barrier for electrons subtracts, is unchecked, as are the density, the permittivity and the bonds.", "properties": {}}, "caveats": ["The potential feels no long-range field, and it sets where the ions near the interface end up, and so the interface's dipole. Melting eight pairs again in r²SCAN moved their mean barriers by up to 0.7 eV, and the standard errors leave that out.", "A stack has a gap if r²SCAN gives it over 0.3 eV at its one k-point. The others are averaged in, and the mean is unsound if they are the majority.", "By our own rule, a cell is partly crystallised if its cations' strongest Bragg peak is over half a perfect crystal's. Glassy ones have 0.15 to 0.4 of it, and some lie between.", "The hybrid's gaps of these glasses can miss those of real films by about 2 eV either way. Silica's is 9.9 eV against a measured 8.9 (Afanas'ev and Stesmans, 2000)."], "caution": "Some of these results are doubtful; see the notes after them.", "this_stack": {"electron_barrier_ev": 2.863, "hole_barrier_ev": 3.201, "r2scan_gap_at_one_k_point_ev": 0.947}, "mean_of_all_stacks": {"electron_barrier_ev": 2.951, "hole_barrier_ev": 3.113, "percent_with_a_gap": 100.0}, "partly_crystallised": false, "strongest_bragg_peak_of_the_cations": 0.149, "mean_atom_of_the_channel_faces": {"bonds_to_insulator_anions": 2.25, "bonds_to_insulator_cations": 0.312, "bonds_along_the_face": 0.0, "share_with_under_four_bonds": 0.062}, "largest_force_left_ev_angstrom": 0.123, "quench_ps": 13.8, "structure_from_learned_potential": {"lattice_angstrom": [[13.113, 0.0, 0.0], [0.0, 13.113, 0.0], [0.0, 0.0, 32.704]], "sites_fractional": [["In", 0.9925, 0.9658, 0.4973], ["In", 0.2534, 0.2522, 0.503], ["In", 0.938, 0.4965, 0.5152], ["In", 0.2299, 0.704, 0.4982], ["In", 0.5473, 0.0418, 0.4859], ["In", 0.7667, 0.2696, 0.4995], ["In", 0.5322, 0.5282, 0.5111], ["In", 0.7582, 0.7538, 0.5012], ["Sb", 0.1078, 0.3822, 0.4625], ["Sb", 0.3776, 0.137, 0.4479], ["Sb", 0.1353, 0.8647, 0.4479], ["Sb", 0.3863, 0.6156, 0.4517], ["Sb", 0.6223, 0.3844, 0.4543], ["Sb", 0.8899, 0.1285, 0.4547], ["Sb", 0.6346, 0.8738, 0.4488], ["Sb", 0.8769, 0.6274, 0.4505], ["In", 0.0072, 0.2554, 0.403], ["In", 0.253, 0.0028, 0.4008], ["In", 0.0022, 0.7508, 0.3997], ["In", 0.2439, 0.4952, 0.405], ["In", 0.5064, 0.2596, 0.4002], ["In", 0.7591, 0.0079, 0.4024], ["In", 0.4989, 0.751, 0.4012], ["In", 0.7489, 0.5004, 0.4021], ["Sb", 0.125, 0.125, 0.3508], ["Sb", 0.375, 0.375, 0.3508], ["Sb", 0.125, 0.625, 0.3508], ["Sb", 0.375, 0.875, 0.3508], ["Sb", 0.625, 0.125, 0.3508], ["Sb", 0.875, 0.375, 0.3508], ["Sb", 0.625, 0.625, 0.3508], ["Sb", 0.875, 0.875, 0.3508], ["In", 0.0, 0.0, 0.3007], ["In", 0.25, 0.25, 0.3007], ["In", 0.0, 0.5, 0.3007], ["In", 0.25, 0.75, 0.3007], ["In", 0.5, 0.0, 0.3007], ["In", 0.75, 0.25, 0.3007], ["In", 0.5, 0.5, 0.3007], ["In", 0.75, 0.75, 0.3007], ["Sb", 0.125, 0.375, 0.2506], ["Sb", 0.375, 0.125, 0.2506], ["Sb", 0.125, 0.875, 0.2506], ["Sb", 0.375, 0.625, 0.2506], ["Sb", 0.625, 0.375, 0.2506], ["Sb", 0.875, 0.125, 0.2506], ["Sb", 0.625, 0.875, 0.2506], ["Sb", 0.875, 0.625, 0.2506], ["In", 0.0, 0.25, 0.2005], ["In", 0.25, 0.0, 0.2005], ["In", 0.0, 0.75, 0.2005], ["In", 0.25, 0.5, 0.2005], ["In", 0.5, 0.25, 0.2005], ["In", 0.75, 0.0, 0.2005], ["In", 0.5, 0.75, 0.2005], ["In", 0.75, 0.5, 0.2005], ["Sb", 0.125, 0.125, 0.1504], ["Sb", 0.375, 0.375, 0.1504], ["Sb", 0.125, 0.625, 0.1504], ["Sb", 0.375, 0.875, 0.1504], ["Sb", 0.625, 0.125, 0.1504], ["Sb", 0.875, 0.375, 0.1504], ["Sb", 0.625, 0.625, 0.1504], ["Sb", 0.875, 0.875, 0.1504], ["In", 0.9991, 0.002, 0.1005], ["In", 0.2484, 0.2553, 0.1014], ["In", 0.9967, 0.5063, 0.0988], ["In", 0.2603, 0.7413, 0.0983], ["In", 0.5032, 0.9933, 0.0983], ["In", 0.7561, 0.2445, 0.1001], ["In", 0.4937, 0.5045, 0.1003], ["In", 0.7514, 0.748, 0.0997], ["Sb", 0.1368, 0.3917, 0.0504], ["Sb", 0.3549, 0.1109, 0.0566], ["Sb", 0.1285, 0.8753, 0.0548], ["Sb", 0.3908, 0.6267, 0.0425], ["Sb", 0.6254, 0.3745, 0.0554], ["Sb", 0.878, 0.122, 0.0465], ["Sb", 0.6298, 0.8604, 0.0451], ["Sb", 0.8676, 0.6231, 0.0462], ["In", 0.9918, 0.2787, 0.0077], ["In", 0.221, 0.0066, 0.9971], ["In", 0.9928, 0.7664, 0.0054], ["In", 0.2607, 0.5033, 0.9911], ["In", 0.5196, 0.2086, 0.0244], ["In", 0.7804, 0.9646, 0.9987], ["In", 0.5421, 0.7221, 0.9826], ["In", 0.7441, 0.4805, 0.9992], ["O", 0.4172, 0.5202, 0.9276], ["O", 0.1724, 0.5745, 0.5323], ["O", 0.2522, 0.3821, 0.941], ["O", 0.0893, 0.6486, 0.6483], ["O", 0.6747, 0.8304, 0.7349], ["Al", 0.2392, 0.1089, 0.7289], ["Al", 0.8028, 0.7682, 0.8548], ["O", 0.7741, 0.5528, 0.5974], ["O", 0.9035, 0.7891, 0.8909], ["Al", 0.6947, 0.9834, 0.6316], ["O", 0.9318, 0.5565, 0.9195], ["O", 0.324, 0.158, 0.6918], ["O", 0.3282, 0.8534, 0.7824], ["O", 0.5848, 0.6824, 0.6049], ["Zr", 0.434, 0.2523, 0.7272], ["Zr", 0.1558, 0.5755, 0.823], ["O", 0.5461, 0.8654, 0.9445], ["O", 0.7305, 0.0107, 0.7684], ["O", 0.2347, 0.7736, 0.8999], ["O", 0.0593, 0.3225, 0.6678], ["O", 0.2444, 0.1268, 0.5434], ["O", 0.7047, 0.6097, 0.7037], ["Al", 0.8665, 0.6591, 0.5973], ["O", 0.6448, 0.6401, 0.5193], ["Al", 0.6755, 0.6298, 0.5724], ["O", 0.3964, 0.1903, 0.9118], ["O", 0.7759, 0.2299, 0.771], ["O", 0.6948, 0.107, 0.7021], ["Al", 0.7999, 0.9631, 0.8097], ["O", 0.522, 0.7569, 0.7929], ["O", 0.7195, 0.3651, 0.831], ["O", 0.4072, 0.5596, 0.5526], ["O", 0.7786, 0.7299, 0.5667], ["Zr", 0.1003, 0.654, 0.5829], ["O", 0.8254, 0.83, 0.8081], ["Al", 0.6379, 0.092, 0.9461], ["O", 0.4768, 0.8128, 0.7158], ["Al", 0.2129, 0.9065, 0.9036], ["Zr", 0.4277, 0.3086, 0.5917], ["O", 0.8216, 0.9604, 0.6478], ["Zr", 0.5635, 0.6659, 0.8426], ["Al", 0.4571, 0.0835, 0.7923], ["O", 0.2639, 0.3104, 0.8083], ["O", 0.8668, 0.3407, 0.881], ["Al", 0.9182, 0.0269, 0.6725], ["Al", 0.1448, 0.6856, 0.9187], ["Zr", 0.9927, 0.903, 0.9221], ["O", 0.8478, 0.5912, 0.7586], ["Al", 0.415, 0.5087, 0.7006], ["Zr", 0.2568, 0.1644, 0.8261], ["Zr", 0.0337, 0.0615, 0.8414], ["O", 0.5464, 0.0526, 0.9103], ["O", 0.1548, 0.8244, 0.6212], ["O", 0.2739, 0.5345, 0.8634], ["Zr", 0.7349, 0.4034, 0.5929], ["O", 0.2518, 0.9675, 0.7286], ["Zr", 0.911, 0.1927, 0.5925], ["O", 0.483, 0.5372, 0.8336], ["O", 0.7412, 0.4277, 0.9338], ["O", 0.5098, 0.5633, 0.7335], ["O", 0.37, 0.3855, 0.7141], ["O", 0.3457, 0.1385, 0.7677], ["O", 0.1982, 0.0273, 0.613], ["Al", 0.9481, 0.6562, 0.8856], ["O", 0.7265, 0.1757, 0.9236], ["Zr", 0.8782, 0.2772, 0.8204], ["O", 0.7046, 0.9264, 0.5836], ["O", 0.3407, 0.9588, 0.9092], ["O", 0.8968, 0.3634, 0.6116], ["O", 0.589, 0.3143, 0.7189], ["O", 0.0086, 0.2105, 0.8315], ["O", 0.6771, 0.7736, 0.87], ["O", 0.0359, 0.309, 0.9432], ["Zr", 0.2625, 0.4866, 0.5724], ["O", 0.1802, 0.1541, 0.9773], ["Al", 0.7976, 0.077, 0.8912], ["O", 0.61, 0.9191, 0.664], ["Al", 0.4123, 0.8906, 0.9511], ["Zr", 0.9981, 0.7687, 0.6626], ["O", 0.7592, 0.2454, 0.5693], ["O", 0.4736, 0.3404, 0.7841], ["O", 0.8616, 0.6482, 0.8415], ["O", 0.812, 0.4098, 0.5323], ["O", 0.311, 0.8581, 0.6694], ["O", 0.6626, 0.1397, 0.5087], ["O", 0.6786, 0.4428, 0.7641], ["O", 0.8839, 0.0524, 0.5738], ["O", 0.0476, 0.8269, 0.7856], ["Zr", 0.466, 0.8537, 0.6549], ["O", 0.9217, 0.7362, 0.7179], ["O", 0.3049, 0.347, 0.5504], ["O", 0.6562, 0.1104, 0.6226], ["O", 0.4111, 0.7084, 0.6405], ["O", 0.9626, 0.5845, 0.5705], ["O", 0.6687, 0.5473, 0.8667], ["Zr", 0.4757, 0.5812, 0.6093], ["Zr", 0.3606, 0.0363, 0.5707], ["O", 0.5036, 0.913, 0.8534], ["O", 0.2534, 0.635, 0.6024], ["O", 0.3942, 0.0903, 0.8404], ["Al", 0.4352, 0.8401, 0.8164], ["O", 0.3871, 0.1703, 0.6106], ["O", 0.872, 0.669, 0.6514], ["O", 0.9561, 0.7776, 0.6005], ["O", 0.161, 0.065, 0.804], ["O", 0.1667, 0.2208, 0.7428], ["O", 0.8833, 0.3916, 0.9911], ["O", 0.8723, 0.8752, 0.5185], ["O", 0.7128, 0.3808, 0.6594], ["O", 0.3818, 0.3653, 0.8707], ["Zr", 0.3865, 0.4363, 0.8146], ["O", 0.0827, 0.9767, 0.5519], ["O", 0.0256, 0.6146, 0.789], ["O", 0.9288, 0.0336, 0.8982], ["O", 0.2977, 0.9063, 0.5558], ["Zr", 0.004, 0.4421, 0.6415], ["O", 0.9242, 0.5046, 0.6943], ["O", 0.7291, 0.9904, 0.9369], ["O", 0.0445, 0.7446, 0.9442], ["O", 0.6687, 0.642, 0.794], ["Zr", 0.6266, 0.2948, 0.7878], ["Al", 0.4765, 0.2801, 0.8882], ["O", 0.0803, 0.6433, 0.8726], ["Al", 0.1714, 0.8825, 0.5708], ["O", 0.123, 0.4922, 0.7291], ["Zr", 0.617, 0.9092, 0.8912], ["Al", 0.3878, 0.9154, 0.7364], ["Zr", 0.9274, 0.73, 0.7793], ["O", 0.2284, 0.597, 0.9402], ["O", 0.5634, 0.3571, 0.9168], ["Al", 0.1341, 0.0932, 0.5716], ["Zr", 0.7547, 0.518, 0.8112], ["O", 0.1034, 0.9344, 0.873], ["O", 0.1262, 0.0861, 0.6945], ["O", 0.9193, 0.0198, 0.8094], ["Zr", 0.3687, 0.6694, 0.9053], ["O", 0.9454, 0.1482, 0.6497], ["O", 0.5017, 0.1902, 0.6752], ["Zr", 0.1731, 0.9505, 0.6666], ["O", 0.9168, 0.8949, 0.9765], ["O", 0.614, 0.1114, 0.9962], ["O", 0.2078, 0.6772, 0.7736], ["O", 0.7927, 0.1774, 0.8534], ["Zr", 0.9708, 0.4872, 0.7564], ["Al", 0.8424, 0.6202, 0.7011], ["O", 0.5025, 0.0477, 0.5481], ["O", 0.3056, 0.5953, 0.6973], ["Zr", 0.908, 0.4138, 0.9302], ["O", 0.0489, 0.1941, 0.5709], ["O", 0.5744, 0.2499, 0.852], ["O", 0.514, 0.4991, 0.6626], ["O", 0.9084, 0.0969, 0.7209], ["O", 0.3897, 0.7566, 0.9551], ["O", 0.0943, 0.442, 0.8109], ["O", 0.5875, 0.2938, 0.6098], ["Zr", 0.1756, 0.2456, 0.9326], ["Zr", 0.8487, 0.9013, 0.5786], ["Zr", 0.6093, 0.1673, 0.5654], ["O", 0.4852, 0.9599, 0.7743], ["Zr", 0.0308, 0.2084, 0.7057], ["O", 0.4992, 0.261, 0.5427], ["Zr", 0.705, 0.3028, 0.8887], ["O", 0.1804, 0.1652, 0.8801], ["Zr", 0.1807, 0.8284, 0.7607], ["Al", 0.4131, 0.0951, 0.6593], ["O", 0.6279, 0.5837, 0.9724], ["Zr", 0.6108, 0.9626, 0.7263], ["O", 0.369, 0.958, 0.9918], ["Al", 0.4194, 0.0669, 0.8935], ["O", 0.1368, 0.77, 0.5436], ["O", 0.0049, 0.3261, 0.7502], ["Zr", 0.5875, 0.5157, 0.9189], ["O", 0.5303, 0.6609, 0.906], ["Zr", 0.6434, 0.2323, 0.6661], ["Zr", 0.6356, 0.4709, 0.7038], ["O", 0.5482, 0.1602, 0.7692], ["O", 0.7416, 0.9775, 0.8587], ["O", 0.1454, 0.7925, 0.7022], ["O", 0.3689, 0.4428, 0.6159], ["Zr", 0.5942, 0.7027, 0.7432], ["O", 0.8865, 0.4324, 0.8036], ["O", 0.1226, 0.4763, 0.6029], ["O", 0.4072, 0.7364, 0.8525], ["O", 0.6001, 0.4926, 0.5743], ["Al", 0.3181, 0.4522, 0.9036], ["Zr", 0.2546, 0.714, 0.6547], ["O", 0.0145, 0.9297, 0.6691], ["Al", 0.2247, 0.5759, 0.7385], ["O", 0.1383, 0.9369, 0.9478], ["Zr", 0.1651, 0.3633, 0.7653], ["Al", 0.785, 0.1163, 0.7425], ["O", 0.4215, 0.9851, 0.6246], ["O", 0.4521, 0.9976, 0.6994], ["O", 0.2731, 0.4968, 0.7784]]}, "structure_after_r2scan": {"lattice_angstrom": [[13.113, 0.0, 0.0], [0.0, 13.113, 0.0], [0.0, 0.0, 32.704]], "sites_fractional": [["In", 0.986, 0.96, 0.4967], ["In", 0.2442, 0.24, 0.503], ["In", 0.9385, 0.4862, 0.5149], ["In", 0.2225, 0.7047, 0.4986], ["In", 0.5365, 0.0358, 0.485], ["In", 0.7598, 0.2616, 0.4993], ["In", 0.5234, 0.5224, 0.5087], ["In", 0.7515, 0.7472, 0.4994], ["Sb", 0.104, 0.3755, 0.4623], ["Sb", 0.3722, 0.1345, 0.4469], ["Sb", 0.1318, 0.8628, 0.4478], ["Sb", 0.3803, 0.6171, 0.4521], ["Sb", 0.6206, 0.3804, 0.4537], ["Sb", 0.8868, 0.1251, 0.4547], ["Sb", 0.6303, 0.8714, 0.4484], ["Sb", 0.8775, 0.6224, 0.4512], ["In", 0.0037, 0.2522, 0.4025], ["In", 0.25, 0.9994, 0.4002], ["In", 0.9996, 0.7479, 0.3996], ["In", 0.242, 0.4934, 0.4053], ["In", 0.5043, 0.2574, 0.4002], ["In", 0.756, 0.0054, 0.4023], ["In", 0.4958, 0.7487, 0.401], ["In", 0.7476, 0.4991, 0.4023], ["Sb", 0.125, 0.125, 0.3508], ["Sb", 0.375, 0.375, 0.3508], ["Sb", 0.125, 0.625, 0.3508], ["Sb", 0.375, 0.875, 0.3508], ["Sb", 0.625, 0.125, 0.3508], ["Sb", 0.875, 0.375, 0.3508], ["Sb", 0.625, 0.625, 0.3508], ["Sb", 0.875, 0.875, 0.3508], ["In", 0.0, 0.0, 0.3007], ["In", 0.25, 0.25, 0.3007], ["In", 0.0, 0.5, 0.3007], ["In", 0.25, 0.75, 0.3007], ["In", 0.5, 0.0, 0.3007], ["In", 0.75, 0.25, 0.3007], ["In", 0.5, 0.5, 0.3007], ["In", 0.75, 0.75, 0.3007], ["Sb", 0.125, 0.375, 0.2506], ["Sb", 0.375, 0.125, 0.2506], ["Sb", 0.125, 0.875, 0.2506], ["Sb", 0.375, 0.625, 0.2506], ["Sb", 0.625, 0.375, 0.2506], ["Sb", 0.875, 0.125, 0.2506], ["Sb", 0.625, 0.875, 0.2506], ["Sb", 0.875, 0.625, 0.2506], ["In", 0.0, 0.25, 0.2005], ["In", 0.25, 0.0, 0.2005], ["In", 0.0, 0.75, 0.2005], ["In", 0.25, 0.5, 0.2005], ["In", 0.5, 0.25, 0.2005], ["In", 0.75, 0.0, 0.2005], ["In", 0.5, 0.75, 0.2005], ["In", 0.75, 0.5, 0.2005], ["Sb", 0.125, 0.125, 0.1504], ["Sb", 0.375, 0.375, 0.1504], ["Sb", 0.125, 0.625, 0.1504], ["Sb", 0.375, 0.875, 0.1504], ["Sb", 0.625, 0.125, 0.1504], ["Sb", 0.875, 0.375, 0.1504], ["Sb", 0.625, 0.625, 0.1504], ["Sb", 0.875, 0.875, 0.1504], ["In", 0.9977, 0.0035, 0.1007], ["In", 0.2519, 0.2519, 0.0996], ["In", 0.0048, 0.5004, 0.0984], ["In", 0.2553, 0.7475, 0.0991], ["In", 0.5003, 0.9954, 0.0972], ["In", 0.7544, 0.2437, 0.1008], ["In", 0.4951, 0.5025, 0.1016], ["In", 0.7467, 0.7526, 0.1006], ["Sb", 0.1384, 0.3869, 0.0453], ["Sb", 0.3532, 0.1091, 0.0506], ["Sb", 0.1236, 0.8756, 0.0532], ["Sb", 0.3887, 0.6279, 0.0463], ["Sb", 0.6223, 0.3725, 0.0551], ["Sb", 0.8728, 0.1206, 0.0463], ["Sb", 0.6207, 0.8536, 0.044], ["Sb", 0.8726, 0.6287, 0.0499], ["In", 0.9732, 0.286, 0.0085], ["In", 0.2151, 0.995, 0.9923], ["In", 0.9862, 0.7698, 0.0036], ["In", 0.2677, 0.5132, 0.9912], ["In", 0.5216, 0.2071, 0.0211], ["In", 0.7745, 0.9593, 0.0008], ["In", 0.5319, 0.7006, 0.983], ["In", 0.7461, 0.4946, 0.0066], ["O", 0.3688, 0.4899, 0.9397], ["O", 0.1626, 0.5728, 0.5306], ["O", 0.217, 0.3362, 0.9222], ["O", 0.0729, 0.6327, 0.6475], ["O", 0.6557, 0.8217, 0.7338], ["Al", 0.2229, 0.0934, 0.7373], ["Al", 0.7879, 0.7585, 0.8513], ["O", 0.7654, 0.5479, 0.5954], ["O", 0.8886, 0.7817, 0.8875], ["Al", 0.6828, 0.9741, 0.6299], ["O", 0.9091, 0.5475, 0.9167], ["O", 0.3092, 0.1351, 0.6955], ["O", 0.3224, 0.8395, 0.7862], ["O", 0.572, 0.675, 0.6011], ["Zr", 0.4174, 0.2418, 0.725], ["Zr", 0.1389, 0.5593, 0.8254], ["O", 0.5332, 0.8353, 0.9415], ["O", 0.7268, 0.0022, 0.7657], ["O", 0.221, 0.7567, 0.8974], ["O", 0.0437, 0.3174, 0.6677], ["O", 0.2333, 0.1152, 0.5436], ["O", 0.6905, 0.6033, 0.7016], ["Al", 0.8563, 0.6545, 0.5955], ["O", 0.6379, 0.6326, 0.5165], ["Al", 0.6662, 0.6231, 0.5697], ["O", 0.3821, 0.1588, 0.8855], ["O", 0.7668, 0.2244, 0.7648], ["O", 0.6859, 0.0978, 0.6986], ["Al", 0.7961, 0.9511, 0.8064], ["O", 0.5125, 0.7489, 0.796], ["O", 0.7097, 0.3527, 0.8258], ["O", 0.3967, 0.55, 0.5507], ["O", 0.7688, 0.7238, 0.5644], ["Zr", 0.0899, 0.6509, 0.5819], ["O", 0.8141, 0.8174, 0.8044], ["Al", 0.639, 0.0798, 0.9436], ["O", 0.453, 0.7904, 0.7156], ["Al", 0.2034, 0.8907, 0.8988], ["Zr", 0.4063, 0.2946, 0.592], ["O", 0.8112, 0.9548, 0.6457], ["Zr", 0.5473, 0.6461, 0.8431], ["Al", 0.4512, 0.0704, 0.7864], ["O", 0.2514, 0.2899, 0.8162], ["O", 0.8645, 0.3241, 0.8744], ["Al", 0.9102, 0.0174, 0.6706], ["Al", 0.125, 0.6782, 0.9182], ["Zr", 0.9826, 0.8962, 0.9184], ["O", 0.8343, 0.5842, 0.7559], ["Al", 0.4027, 0.5005, 0.6969], ["Zr", 0.2675, 0.1455, 0.8329], ["Zr", 0.041, 0.0505, 0.834], ["O", 0.5408, 0.0406, 0.9109], ["O", 0.1372, 0.8071, 0.6213], ["O", 0.2645, 0.5213, 0.8656], ["Zr", 0.7268, 0.3989, 0.5906], ["O", 0.2474, 0.9472, 0.7299], ["Zr", 0.9019, 0.1867, 0.5916], ["O", 0.4638, 0.5338, 0.8203], ["O", 0.7316, 0.4021, 0.9243], ["O", 0.4981, 0.5554, 0.7294], ["O", 0.3635, 0.3772, 0.7112], ["O", 0.3399, 0.1394, 0.7693], ["O", 0.1801, 0.0112, 0.6136], ["Al", 0.9303, 0.6479, 0.8839], ["O", 0.731, 0.1492, 0.9155], ["Zr", 0.8781, 0.2714, 0.8119], ["O", 0.695, 0.9177, 0.5817], ["O", 0.3338, 0.9344, 0.905], ["O", 0.8873, 0.3561, 0.61], ["O", 0.5762, 0.3067, 0.7153], ["O", 0.014, 0.2052, 0.8203], ["O", 0.6641, 0.7576, 0.8703], ["O", 0.9989, 0.2874, 0.9432], ["Zr", 0.2503, 0.4797, 0.5702], ["O", 0.165, 0.1377, 0.973], ["Al", 0.804, 0.0699, 0.8805], ["O", 0.5991, 0.9082, 0.6624], ["Al", 0.3987, 0.8634, 0.9475], ["Zr", 0.9873, 0.7585, 0.661], ["O", 0.7445, 0.2411, 0.5684], ["O", 0.4619, 0.3242, 0.7823], ["O", 0.8473, 0.6382, 0.839], ["O", 0.8107, 0.4013, 0.5311], ["O", 0.2965, 0.8472, 0.6632], ["O", 0.6496, 0.1368, 0.5073], ["O", 0.6669, 0.4341, 0.7602], ["O", 0.8717, 0.0484, 0.5719], ["O", 0.0433, 0.8087, 0.7849], ["Zr", 0.4529, 0.8414, 0.6551], ["O", 0.9136, 0.7268, 0.7168], ["O", 0.2884, 0.3377, 0.5499], ["O", 0.6429, 0.1006, 0.6202], ["O", 0.3995, 0.6917, 0.6417], ["O", 0.9534, 0.5782, 0.5696], ["O", 0.6537, 0.5266, 0.8638], ["Zr", 0.4654, 0.5726, 0.6067], ["Zr", 0.3517, 0.0264, 0.5709], ["O", 0.4983, 0.9083, 0.8572], ["O", 0.2405, 0.626, 0.6018], ["O", 0.3817, 0.0373, 0.8302], ["Al", 0.4269, 0.829, 0.8215], ["O", 0.3633, 0.1573, 0.6123], ["O", 0.856, 0.6684, 0.6498], ["O", 0.9458, 0.77, 0.5987], ["O", 0.167, 0.0619, 0.7959], ["O", 0.156, 0.2192, 0.7406], ["O", 0.8652, 0.3969, 0.9881], ["O", 0.864, 0.8713, 0.5169], ["O", 0.6982, 0.3721, 0.6554], ["O", 0.3941, 0.3633, 0.8703], ["Zr", 0.3754, 0.4199, 0.8123], ["O", 0.0699, 0.969, 0.5521], ["O", 0.0145, 0.5951, 0.7865], ["O", 0.9295, 0.0299, 0.8937], ["O", 0.2859, 0.8973, 0.5573], ["Zr", 0.9949, 0.4365, 0.6387], ["O", 0.909, 0.5003, 0.6905], ["O", 0.7111, 0.9636, 0.9409], ["O", 0.0253, 0.7396, 0.9422], ["O", 0.654, 0.6302, 0.7935], ["Zr", 0.6185, 0.2835, 0.7815], ["Al", 0.4736, 0.2569, 0.8802], ["O", 0.0627, 0.6352, 0.8721], ["Al", 0.159, 0.8772, 0.5734], ["O", 0.106, 0.4614, 0.7342], ["Zr", 0.6185, 0.8936, 0.8953], ["Al", 0.3819, 0.8978, 0.7387], ["Zr", 0.9202, 0.7154, 0.7781], ["O", 0.2016, 0.5933, 0.9433], ["O", 0.5595, 0.3227, 0.9135], ["Al", 0.1224, 0.0842, 0.5721], ["Zr", 0.741, 0.5072, 0.8078], ["O", 0.0973, 0.9198, 0.8666], ["O", 0.1137, 0.0682, 0.7002], ["O", 0.9163, 0.0067, 0.8076], ["Zr", 0.3461, 0.6435, 0.9059], ["O", 0.944, 0.1362, 0.6474], ["O", 0.4869, 0.1749, 0.6744], ["Zr", 0.1621, 0.9388, 0.6694], ["O", 0.9099, 0.8955, 0.9736], ["O", 0.6224, 0.1168, 0.9927], ["O", 0.1992, 0.6533, 0.773], ["O", 0.791, 0.1654, 0.8433], ["Zr", 0.9537, 0.475, 0.7504], ["Al", 0.8272, 0.6175, 0.6992], ["O", 0.4931, 0.036, 0.5475], ["O", 0.286, 0.5764, 0.6976], ["Zr", 0.8887, 0.4028, 0.9255], ["O", 0.0393, 0.1872, 0.5698], ["O", 0.5719, 0.2273, 0.8448], ["O", 0.5025, 0.4901, 0.6591], ["O", 0.899, 0.0887, 0.7182], ["O", 0.3778, 0.7291, 0.9544], ["O", 0.0765, 0.4269, 0.824], ["O", 0.5646, 0.2809, 0.6088], ["Zr", 0.1303, 0.2171, 0.9264], ["Zr", 0.8389, 0.8961, 0.5769], ["Zr", 0.5941, 0.1605, 0.564], ["O", 0.4856, 0.9469, 0.7712], ["Zr", 0.0233, 0.1998, 0.7046], ["O", 0.4745, 0.2442, 0.5423], ["Zr", 0.7032, 0.2787, 0.8807], ["O", 0.1535, 0.1285, 0.8756], ["Zr", 0.1777, 0.8053, 0.7614], ["Al", 0.3969, 0.0799, 0.6604], ["O", 0.6293, 0.566, 0.969], ["Zr", 0.6032, 0.9581, 0.724], ["O", 0.3562, 0.9302, 0.9885], ["Al", 0.4275, 0.0231, 0.8814], ["O", 0.1261, 0.7673, 0.5435], ["O", 0.9781, 0.3091, 0.7517], ["Zr", 0.5921, 0.4817, 0.9178], ["O", 0.5031, 0.6055, 0.9041], ["Zr", 0.6271, 0.223, 0.6632], ["Zr", 0.6227, 0.4644, 0.7004], ["O", 0.5418, 0.1462, 0.7628], ["O", 0.7408, 0.9622, 0.8571], ["O", 0.1381, 0.7799, 0.7019], ["O", 0.3546, 0.4343, 0.614], ["Zr", 0.5765, 0.694, 0.7439], ["O", 0.8744, 0.4264, 0.7998], ["O", 0.111, 0.4646, 0.5994], ["O", 0.4035, 0.727, 0.8582], ["O", 0.5937, 0.4844, 0.5714], ["Al", 0.3008, 0.4222, 0.9019], ["Zr", 0.2425, 0.7006, 0.655], ["O", 0.0034, 0.918, 0.6685], ["Al", 0.2102, 0.5455, 0.7398], ["O", 0.1292, 0.9241, 0.9426], ["Zr", 0.134, 0.3356, 0.7791], ["Al", 0.7761, 0.1083, 0.7388], ["O", 0.4141, 0.975, 0.6242], ["O", 0.4413, 0.9779, 0.6987], ["O", 0.2483, 0.4677, 0.7818]]}, "definitions": "The barrier for holes is the channel's valence edge less the insulator's, and that for electrons is the insulator's conduction edge less the channel's. By our own rule, the glass's valence edge passes over one filled level for every 20 anions, which in oxides usually puts it 0.2 to 0.7 eV under the highest, and with nitrogen can put it further. Its conduction edge passes over up to as many empty levels that are spread over fewer than ten atoms.", "notes_on_the_results": {"caveats": ["The channel has next to no gap in this calculation, and any that the real one has would lower the barrier for electrons."]}, "run_times": ["r²SCAN and HSE06 on the channel's crystal in our DFT code (8 atoms): 59 s on 16 vCPUs (AMD EPYC).", "melt, quench and vibrations of the glass with PET-MAD, 6 runs (112 atoms): 2,454 to 3,212 s each on 4 vCPUs (AMD EPYC).", "r²SCAN relaxation of the glass in our DFT code, 6 runs (112 atoms): 98 to 473 s each on 16 vCPUs (AMD EPYC, Intel Xeon).", "levels of the glass in our DFT code, once with HSE06 and twice with dielectric-dependent PBE0, 6 runs (112 atoms): 279 to 484 s each on 16 vCPUs (AMD EPYC, Intel Xeon).", "melt and quench of the insulator on the channel with PET-MAD, 10 runs (282 atoms): 693 to 4,387 s each on 16 vCPUs (AMD EPYC, Intel Xeon).", "r²SCAN relaxation of the stack in our DFT code, 10 runs (282 atoms): 493 to 1,653 s each on 16 vCPUs (AMD EPYC, Intel Xeon)."]}